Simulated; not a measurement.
{"formula": "KBaFeO3", "space_group": "Cmce", "property": "effective masses", "method": {"name": "r²SCAN+U without spin–orbit coupling or phonons, as the bare bands' conductivity masses, averaged over each edge's carriers at 300 K", "program": "The DFT code and BoltzTraP2 26.3.1"}, "notes": ["A carrier's mass is the harmonic mean over directions.", "The distance to the next band is the least at one k-point, among the states within 0.1 eV of the edge.", "The moments are held in their order, which a real crystal may have lost at 300 K. Another order, even of nearly the same energy, can halve or double a heavy mass.", "Values are capped at 50 mₑ. A heavier mass is only rough, and the interpolation's noise can make it far too light.", "These masses can depend strongly on the U, and with the same U two codes differed by a quarter in one of our tests. Real carriers in such a crystal may hop as small polarons, which are left out.", "The remaining notes are on the crystal's structure and ground state.", "In our tests on oxides, the gap in r²SCAN with a U missed measured ones by 0.5 eV on average, and was about as often too wide as too narrow.", "r²SCAN+U can choose the wrong magnetic order, or give one to a crystal that really has none."], "caution": "Some of these results are doubtful; see the notes after them.", "values": {"electron_mass_mₑ": 36, "electron_masses_by_direction_mₑ": {"along a": 13, "along b": "over 50", "along c": "over 50"}, "electron_density_of_states_mass_mₑ": 24, "effective_density_of_conduction_states_at_300_K_per_cm3": 3e+21, "distance_to_the_next_conduction_band_of_its_spin_eV": 0.0, "hole_mass_mₑ": 14, "hole_masses_by_direction_mₑ": {"along b": 13, "along a": 15, "along c": 15}, "hole_density_of_states_mass_mₑ": 13, "effective_density_of_valence_states_at_300_K_per_cm3": 1.2e+21, "distance_to_the_next_valence_band_of_its_spin_eV": 0.0}, "structure": {"cell": {"a": 5.813, "b": 11.56, "c": 12.803}, "sites": [["K", "8f", 0, 0.0479, 0.1416], ["Ba", "8f", 0, 0.1434, 0.5808], ["Fe", "8f", 0, 0.2304, 0.3365], ["O", "8e", 0.25, 0.2685, 0.25], ["O", "8f", 0, 0.0753, 0.3764], ["O", "8f", 0, 0.1703, 0.9511]], "relaxed_in": "r²SCAN+U (U = 2.5 eV on Fe)", "starting_structure": "a measured one from the Crystallography Open Database"}, "ground_state": {"method": "r²SCAN+U", "program": "dft", "energy_above_hull_meV_per_atom": 0, "magnetic_order": "antiferromagnetic"}, "notes_on_the_results": {"notes": ["Electrons: 13.1 mₑ along a, 300 along b and 310 along c, with a harmonic mean of 36.2. Their density-of-states mass, with all bands and valleys, is 24.5 mₑ. Two bands of one spin meet at the edge.", "The magnetic cell is twice as large as the crystal's primitive cell. That folds the bands, so the next band can be the same one, brought from another wavevector."], "on_the_method": {"known_error": "We have no test on magnets or on bands as narrow as its electrons' and holes', whose masses depend strongly on the functional and the U, and whose real carriers often hop as small polarons."}}, "run_times": {"this_property": ["r²SCAN+U single point with band energies, 8 runs (48 atoms, 60 k-points, spin-polarised): from 36 s (bands at 2 k-points) to 4.0 min (bands at 160 k-points) on 16 vCPUs (AMD EPYC), summing to 20 min.", "BoltzTraP2, band interpolation and Boltzmann transport (48 atoms, 56 bands, 129 irreducible k-points): 8 s on 4 vCPUs (AMD EPYC).", "Together these used 5.4 vCPU-hours."]}}